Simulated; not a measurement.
{"formula": "LaC6N9", "space_group": "Cmcm", "property": "Bader charges", "method": {"name": "r²SCAN, with Bader's analysis of the density", "program": "our DFT code", "known_error": "In our tests on over 100 crystals, our DFT code's and VASP's mean charges of an element differed by 0.01 e in the median, and by about 0.3 e at most, in perchlorates, where our DFT code's match a calculation with all the electrons."}, "notes": ["Sites are numbered by element in the order of the structure's list, and are given only where an element's atoms differ by 0.05 e or more.", "A Bader charge is not an oxidation state: in a salt it's usually smaller, and in an alloy it also counts how the atoms share the space.", "Our own script averages the atoms' charges, and gives any maximum of the density on a bond between two like atoms of a non-metal or metalloid to those atoms.", "The remaining notes are on the crystal's structure and ground state.", "The gap in r²SCAN is typically 20 to 30% too narrow, by our tests."], "values": {"mean_charges_e": {"La": 2.32, "C": 1.79, "N": -1.45}, "charges_of_unlike_sites_e": {"N1": -1.51, "N2": -1.52, "N3": -1.43, "N4": -1.41}, "mean_basin_volumes_Å3": {"La": 18.5, "C": 7.3, "N": 18.8}}, "structure": {"cell": {"a": 7.965, "b": 11.714, "c": 10.372}, "sites": [["La", "4c", 0, 0.2131, 0.25], ["C", "8g", 0.1408, 0.9137, 0.25], ["C", "16h", 0.1418, 0.3556, 0.5497], ["N", "4c", 0, 0.9696, 0.25], ["N", "8f", 0, 0.3412, 0.0098], ["N", "8g", 0.2284, 0.3692, 0.25], ["N", "16h", 0.225, 0.1349, 0.0949]], "relaxed_in": "r²SCAN", "starting_structure": "a calculated one from the Materials Project"}, "ground_state": {"method": "r²SCAN", "program": "our DFT code", "energy_above_hull_meV_per_atom": 279, "magnetic_order": "none"}, "notes_on_the_results": {"notes": ["The basins leave out 4% of the cell, where the density is under 0.001 electrons per bohr³."]}, "run_times": {"this_property": ["Our DFT code, r²SCAN single point with Bader charges (32 atoms, 96 k-points): 13 s on 16 vCPUs (AMD EPYC)."]}}